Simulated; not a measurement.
{"formula": "LuAu2", "space_group": "I4/mmm", "property": "the formation energy and the cohesive energy", "method": {"name": "the RPA on formation and cohesion, starting from the crystal as relaxed in r²SCAN", "program": "VASP 6.6.1", "as_run": ["VASP calculated the energy by the RPA, with exact exchange, on r²SCAN's orbitals, for the structure that r²SCAN relaxed, and moved no atom."], "by_quantity": ["formation energy, cohesive energy: RPA"], "in_general": "Exact exchange plus correlation in the random-phase approximation (RPA), on r²SCAN's orbitals, for the relaxed crystal, its elements and most free atoms, without vibrations. It takes metals and magnets. In our tests it missed 41 measured formation enthalpies by 0.05 eV per atom on average, and r²SCAN by 0.07. Twelve light insulators' cohesive energies were 0.1 to 0.4 eV per atom below the measurements in Goldzak et al. (2022). VASP gives the exchange and correlation energies. In a second check, our DFT code repeats them for the crystal and most elements, but no free atom. Our own scripts combine and extrapolate runs with several cutoffs, k-meshes, boxes and frozen cores.", "caveats": ["The error is judged from the changes with the k-mesh and from tests against a second program. The cohesive energy's error also has an allowance for the free atoms, which is largest, and partly a guess, for an open d shell. Both errors leave out the RPA's own error.", "The RPA's orbitals, r²SCAN's and not PBEsol's, were chosen here partly because they matched measured energies and volumes slightly better, in tests that may have included this crystal."]}, "notes": ["VASP calculated the energy by the RPA, with exact exchange, on r²SCAN's orbitals, for the structure that r²SCAN relaxed, and moved no atom.", "The error is judged from the changes with the k-mesh and from tests against a second program. The cohesive energy's error also has an allowance for the free atoms, which is largest, and partly a guess, for an open d shell. Both errors leave out the RPA's own error. The calculations went as far as 216 k-points for LuAu₂, with reduced cutoffs on the finest mesh."], "caution": "Some of these results are doubtful; see the notes after them.", "values": {"formation_energy_by_the_RPA_in_eV_per_atom": -0.83, "cohesive_energy_by_the_RPA_in_eV_per_atom": 4.37}, "structure": {"cell": {"a": 3.652, "c": 8.906}, "sites": [["Lu", "2a", 0, 0, 0], ["Au", "4e", 0, 0, 0.3356]], "relaxed_in": "r²SCAN", "starting_structure": "a calculated one from the Materials Project"}, "notes_on_the_results": {"notes": ["Formation energy by the RPA: −0.83 ± 0.14 eV per atom, from hcp Lu (space group P6_3/mmc) and fcc Au (space group Fm-3m), whose energies were found beforehand. VASP has no atomic dataset made for the empty states of Lu, and the error has a rough allowance for that. In our tests VASP's RPA bound LuS 0.27 eV per atom more weakly than is measured, where r²SCAN missed by 0.09, and it bound LuN and LuH₂ 0.13 and 0.08 more weakly than our DFT code's did. Solid Lu and Au are as r²SCAN+rVV10 relaxed them.", "r²SCAN itself gives a formation energy of −0.918 eV per atom. From the RPA's forms of the elements, without the false moments that it gives metallic Lu, it would give about −0.93.", "Cohesive energy by the RPA: 4.37 ± 0.18 eV per atom, from free atoms, without zero-point motion. For comparison, it gives 4.1 ± 0.5 for hcp Lu and 3.29 for fcc Au, in eV per atom.", "r²SCAN itself gives a cohesive energy of 4.64 eV per atom. On the same structure as the RPA, exact exchange alone gives 1.8 eV per atom. All of these leave out spin–orbit coupling, which lowers a free atom of Lu, whose shell is open. That alone would make a measured cohesive energy lower."], "on_the_method": {"caveats": ["VASP has no atomic dataset made for the empty states of Lu, and the error has a rough allowance for that. In our tests VASP's RPA bound LuS 0.27 eV per atom more weakly than is measured, where r²SCAN missed by 0.09, and it bound LuN and LuH₂ 0.13 and 0.08 more weakly than our DFT code's did."], "uncertainty_of_the_calculation": {"formation energy": "0.14 eV per atom", "cohesive energy": "0.18 eV per atom"}}}, "run_times": {"this_calculation": ["Choice of k-meshes: 1 s on 4 vCPUs (AMD EPYC).", "VASP, r²SCAN ground state (3 atoms, 18×18×18 k-mesh): 6.4 min on 16 vCPUs (AMD EPYC).", "VASP, RPA@r²SCAN total energy with its ground state (3 atoms, 3×3×3 k-mesh, 540 eV cutoff, all bands, 360 eV response cutoff): 16 min on 32 vCPUs (AMD EPYC).", "VASP, RPA@r²SCAN total energy at reduced cutoffs with its ground state, 2 runs (3 atoms, 400 eV cutoff, bands to 191 eV, 130 eV response cutoff): 90 s (3×3×3 k-mesh) and 4.6 min (4×4×4 k-mesh) on 16 vCPUs (AMD EPYC).", "VASP, RPA@r²SCAN total energy at reduced cutoffs with its ground state (3 atoms, 6×6×6 k-mesh, 400 eV cutoff, bands to 191 eV, 130 eV response cutoff): 18 min on 32 vCPUs (AMD EPYC).", "Together these used 21 vCPU-hours."]}}